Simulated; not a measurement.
{"series": "The coherent twin boundary on (1 1 1) in fcc Ag, by normal strain", "what_changes": "the normal strain", "about": "These values are gathered from the members' own records, and the series may have further members that aren't given here. A pair of members is compared in the methods that have both. The methods disagree on it if two put it in opposite orders, each by more than any stated margin, and it's otherwise too close to tell if one is within that margin. Signs are counted likewise. A percentage is null where the mean size is within the margin. Agreement between methods doesn't show that they're right.", "quantities": [{"quantity": "the fault's energy, in mJ/m²", "methods_and_checks": [{"for": ["−3% of normal strain", "+3% of normal strain"], "about": "r²SCAN relaxed a member in the DFT code, with plane waves and PAW, and any other functional is a single point on that structure, scaled to its own volume but for HSE06 and TASK. The strain lies along the normal, with the plane's lattice held. Every functional's energy is at r²SCAN's constant normal stress, and counts the work done against that, which is most of the strain's effect, so their agreement on it says little. Against measured intrinsic faults in eight fcc metals, three of them from compilations, the median error was 7% (11 mJ/m²) in r²SCAN, 9% in PBEsol and 21% in RPBE. Other stackings weren't checked, nor any hcp metal but Co. The effect of strain or of carriers hasn't been checked against measurements."}, {"for": ["none"], "about": "r²SCAN relaxed a member in the DFT code, with plane waves and PAW, and any other functional is a single point on that structure, scaled to its own volume but for HSE06 and TASK. Against measured intrinsic faults in eight fcc metals, three of them from compilations, the median error was 7% (11 mJ/m²) in r²SCAN, 9% in PBEsol and 21% in RPBE. Other stackings weren't checked, nor any hcp metal but Co."}], "members": [{"member": "−3% of normal strain", "r2SCAN": 14.6, "PBEsol": 16.9, "RPBE": 13.0, "LDA": 18.0}, {"member": "none", "r2SCAN": 9.2, "PBEsol": 12.5, "RPBE": 6.3, "LDA": 14.4}, {"member": "+3% of normal strain", "r2SCAN": 5.7, "PBEsol": 8.8, "RPBE": 2.4, "LDA": 10.9}], "agreement": {"margin": 2.0, "all methods": {"on_each_member's_sign": {"agree": 3, "disagree": 0}, "on_each_pair's_order": {"agree": 3, "disagree": 0}}, "PBEsol against r2SCAN": {"on_each_member's_sign": {"agree": 3, "disagree": 0}, "on_each_pair's_order": {"agree": 3, "disagree": 0}, "mean_difference": 2.9, "mean_absolute_difference_as_percent_of_the_mean_size": 29.5, "mean_absolute_difference_in_changes_between_members_as_percent_of_their_mean_size": 11.2}, "RPBE against r2SCAN": {"on_each_member's_sign": {"agree": 3, "disagree": 0}, "on_each_pair's_order": {"agree": 3, "disagree": 0}, "mean_difference": -2.6, "mean_absolute_difference_as_percent_of_the_mean_size": 26.4, "mean_absolute_difference_in_changes_between_members_as_percent_of_their_mean_size": 19.1}, "LDA against r2SCAN": {"on_each_member's_sign": {"agree": 3, "disagree": 0}, "on_each_pair's_order": {"agree": 3, "disagree": 0}, "mean_difference": 4.6, "mean_absolute_difference_as_percent_of_the_mean_size": 46.8, "mean_absolute_difference_in_changes_between_members_as_percent_of_their_mean_size": 20.2}}}]}